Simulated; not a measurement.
{"material": "amorphous Ge₂₈Sb₁₉Te₂₈Se₂₅", "nominal_atomic_percent": {"Ge": 28.0, "Sb": 19.0, "Se": 25.0, "Te": 28.0}, "how_its_cells_were_made": "A learned potential (a NEP) cooled 6 melts of about 100 atoms (starting temperature 1200 K) at 0.7 K/ps, under 0.3 GPa, and another, PET-MAD, annealed them. VASP, in r²SCAN+rVV10 without spin, then relaxed each glass's atoms and volume at 0 K. The melts were cooled under a load, which was chosen to bring six trial glasses near their measured densities. So fast a quench leaves more disorder than a real glass has, and the composition may really crystallise or unmix.", "cell": "Number 1 of 6. One cell's values scatter about the glass's.", "atoms_in_the_cell": {"Ge": 27, "Sb": 18, "Se": 24, "Te": 27}, "structure": {"method": "A learned potential's quench, last relaxed in r²SCAN+rVV10 by our DFT code.", "cubic_cell_side_angstrom": 14.4, "positions_angstrom": {"Ge": [[11.5, 1.91, 8.71], [11.77, 0.23, 13.18], [11.5, 12.14, 11.98], [3.99, 11.08, 10.0], [11.21, 8.08, 11.04], [7.29, 14.39, 7.61], [0.69, 9.8, 12.38], [8.57, 12.05, 5.3], [7.89, 2.24, 8.82], [14.36, 6.66, 4.14], [4.53, 3.01, 7.18], [13.09, 0.25, 2.29], [8.64, 9.19, 3.21], [1.84, 2.91, 13.15], [12.88, 9.13, 9.51], [5.31, 8.38, 12.35], [2.29, 13.88, 13.21], [2.94, 14.05, 6.46], [2.5, 6.55, 13.05], [0.03, 4.63, 1.18], [8.02, 5.66, 2.89], [11.17, 3.85, 4.58], [9.23, 0.68, 12.89], [10.46, 2.6, 1.59], [8.43, 1.68, 0.61], [4.77, 0.29, 13.12], [11.28, 12.82, 7.59]], "Sb": [[10.98, 9.34, 0.15], [14.11, 10.64, 2.69], [5.29, 10.68, 7.37], [5.95, 11.89, 4.72], [13.62, 5.09, 8.87], [6.45, 6.45, 6.04], [11.2, 6.08, 7.57], [7.31, 12.08, 8.97], [1.63, 8.57, 0.19], [12.42, 8.66, 6.92], [3.33, 13.32, 2.77], [4.41, 4.53, 3.72], [2.17, 14.38, 9.05], [7.23, 14.36, 2.29], [4.53, 8.75, 0.51], [6.04, 4.76, 12.49], [0.62, 3.33, 6.97], [7.44, 12.06, 0.51]], "Se": [[9.86, 6.63, 9.73], [6.36, 8.43, 7.88], [5.38, 0.05, 6.01], [7.32, 7.11, 12.37], [9.98, 11.17, 3.54], [6.4, 9.88, 3.11], [11.05, 1.51, 3.65], [0.6, 8.5, 10.34], [4.55, 13.61, 9.94], [0.83, 4.96, 12.39], [5.39, 6.98, 3.65], [9.01, 14.35, 5.86], [12.42, 3.31, 10.37], [3.66, 7.2, 11.05], [7.73, 13.24, 12.56], [10.45, 4.87, 2.38], [11.33, 13.48, 0.91], [4.21, 5.67, 0.02], [1.71, 2.8, 1.1], [8.77, 8.15, 1.08], [13.26, 11.02, 13.37], [5.92, 10.47, 11.43], [9.77, 3.09, 7.54], [4.0, 2.52, 12.26]], "Te": [[0.45, 1.01, 12.07], [12.15, 7.09, 13.32], [2.16, 10.19, 4.14], [12.85, 11.74, 9.64], [7.03, 3.88, 0.65], [12.23, 2.8, 14.15], [2.54, 2.79, 9.1], [7.08, 3.57, 4.54], [12.47, 8.24, 3.32], [6.27, 4.3, 8.79], [1.13, 13.05, 1.01], [1.88, 11.59, 6.49], [4.74, 1.07, 1.48], [2.02, 1.07, 4.52], [9.64, 9.96, 12.02], [13.25, 12.72, 4.29], [4.62, 11.68, 0.34], [9.12, 7.36, 5.03], [8.34, 2.69, 11.39], [10.21, 14.25, 9.64], [1.98, 6.4, 2.54], [0.54, 7.41, 6.61], [13.35, 1.03, 7.06], [3.41, 5.3, 6.27], [1.88, 11.92, 11.45], [9.41, 10.78, 7.52], [13.85, 4.07, 3.91]]}}, "density": {"method": "The volume that VASP's r²SCAN+rVV10 gave after the learned potential's quench.", "known_error": "It was about 4% under the measured density in 32 chalcogenide glasses and films.", "g_per_cm3": 5.28}, "thermal_conductivity": {"method": "Calculated by the harmonic theory of Allen and Feldman, in r²SCAN+rVV10 without spin, by our plane-wave PAW DFT code. That relaxed the cell's atoms again at its volume, to 0.003 eV/Å, and found its force constants by perturbation theory, at 300 eV and Γ. They were interpolated to 4×4×4 wavevectors, with the long-ranged forces of the Born charges. A mode's diffusivity sums its couplings to the others by the heat flux, and we gave that sum's delta function a Gaussian's standard deviation of 0.35 meV, which is four spacings of the lower half of the modes. The modes have Bose–Einstein statistics, and the structure is frozen at every temperature. Anharmonicity, the long free paths of sound waves, any electrons' heat and a film's interfaces are left out.", "known_error": "It usually reads low, and it failed its check on changes. For about 35 chalcogenide glasses and films at room temperature, it gave a median of about 0.75 of the measured value, and 0.6 to 1.15 for eight in ten. Most bulk selenides read about 0.7, as did Ge₂Sb₂Te₅, the best-measured film, while one laboratory's films and two Te-rich glasses mostly read high. It followed the changes among bulk Ge–Ga–Se glasses, but among like tellurides it did worse than assuming none. Other temperatures are unchecked, and many such glasses soften or crystallise below 600 K.", "at_300_k_w_per_m_k": 0.152, "along_x_y_and_z_at_300_k_w_per_m_k": [0.146, 0.165, 0.144], "by_temperature_w_per_m_k": {"100 K": 0.14, "150 K": 0.147, "200 K": 0.15, "250 K": 0.151, "300 K": 0.152, "400 K": 0.153, "500 K": 0.153, "600 K": 0.153}}, "dielectric_response": {"method": "Perturbation theory in r²SCAN+rVV10 by our DFT code, on one shifted k-point, with the ions' part from the harmonic modes at Γ. One soft mode can dominate that part in a cell.", "known_error": "These weren't checked against measurements, and defect levels in a quenched cell's gap can inflate them. In 99 chalcogenide cells the electronic constant was a median 6% above that of a method in VASP, and the static one 9%. In this cell, the program warned that the k-points may be too few for this response.", "electronic_dielectric_constant": 14.9, "static_dielectric_constant": 31.0, "mean_born_charges_e": {"Ge": 2.19, "Sb": 2.24, "Se": -2.13, "Te": -1.79}}, "run_times": ["r²SCAN+rVV10 relaxation, perturbation theory with a field and Allen–Feldman sums in our DFT code (96 atoms): 1,123 s on 16 vCPUs (AMD EPYC)."]}